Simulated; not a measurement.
{"material": "Cu(001) on Ta₂O₅(110) (B-type pentoxide structure)", "family": "metal films on oxides and halides", "design": {"metal": "Cu(001)", "substrate": "Ta2O5(110)"}, "interface": "Cu(001) on Ta₂O₅(110) (B-type pentoxide structure)", "metal_structure": "fcc", "model": "A clean film on a clean face, at 0 K. It is strained to a common cell with at least six of its atoms to a layer, and never to a smaller one or a multiple of that, even where the two lattices match, so it usually meets the face at many different sites. The work of adhesion is the work to part them, or twice the metal's surface energy if that is less. The contact angle follows from it by the Young–Dupré equation.", "method": "r²SCAN+rVV10 with PAW at 450 eV, in the DFT code. The learned potential PET-MAD searched for the face's reconstruction and the film's placing, and DFT relaxed the lowest that it found, with the ceramic's lower half held and the film's outer layers rigid. There is no dipole correction. Each material's crystal and surface energy, and an insulator's band edges, were calculated once beforehand, and aren't among this design's timed runs.", "check_against_measurements": {"summary": "The work of adhesion was compared with published wetting, mostly read at second hand (Harding 1970, Ogino 1973, Li 1992, Gladkikh 2015, and others). Nearly all is of liquid drops, whose works were divided by 0.78, the median ratio of the liquids' measured tensions to the calculated surface energies. On 46 pairs, changes were 0.73 J/m² off, against 0.84 for predicting none, but changes of substrate alone were no better than predicting none, and Fe, Co and Ni on silica came out about 1 J/m² too low. So the least change is supported only for a change of metal. A single contact angle, fitted to all pairs, does better, at 0.60. Pairs that reacted in the laboratory were left out, though some are allowed here, such as Ti on MgO. The angle was not scored, and the height and the barrier are unchecked. Three pairs that were found later, on Y₂O₃ and BaTiO₃, were missed by 0.4 to 0.6 J/m², and leave those figures nearly as they are. Only 16 of the listed crystals were compared, so the rest are unchecked, as are films of Sb, Bi and compounds.", "properties": {"work of adhesion": {"bar": "missed, with an error in a change of 0.73 J/m² where at most 0.45 was allowed, and 73% of signs right where 80% were needed", "least_change_taken_as_resolved": "0.8 J/m²"}}, "failed": {"a work of adhesion's change between two substrates": "an error in a change of 0.68 J/m², against a bar of 0.45 and 0.60 for predicting no change"}}, "warnings": ["There is no Hubbard U, and no spin unless the metal is a magnet, so electrons that pass to the oxide's cations are poorly described."], "work_of_adhesion_J_per_m2": 1.14, "work_to_part_J_per_m2": 1.14, "work_to_part_before_sides_relax_J_per_m2": 1.4, "work_to_part_by_PET_MAD_J_per_m2": 0.8, "given_back_as_sides_relax_J_per_m2": {"film": 0.03, "ceramic": 0.23}, "contact_angle_degrees": 116, "metal_surface_energy_J_per_m2": 2.02, "ceramic_surface_energy_mean_of_both_faces_J_per_m2": 1.43, "first_layer_above_highest_ceramic_atom_angstrom": 2.05, "first_layer_to_nearest_ceramic_atom": {"Cu–O": {"least_angstrom": 2.01, "mean_angstrom": 2.74, "film_atoms": 6, "film_atoms_near_the_least": 2, "near_means_within_angstrom": 0.35}, "Cu–Ta": {"least_angstrom": 2.83, "mean_angstrom": 3.23, "film_atoms": 6, "film_atoms_near_the_least": 4, "near_means_within_angstrom": 0.35}}, "in_the_top_angstrom_of_a_cell_of_the_bare_face": "2 O and 1 Ta", "area_angstrom2": 36.7, "film_principal_strains": [0.0301, -0.0642], "angle_as_laid_between_film_shortest_in_plane_bond_and_face_shortest_repeat_degrees": 27.8, "k_mesh": [5, 4, 1], "electron_barrier_with_HSE06_edges_eV": 1.74, "ceramic_HSE06_gap_on_its_mesh_eV": 4.79, "barrier_range_over_the_middle_atoms_eV": 0.69, "barrier_definition": "The bulk's HSE06 conduction edge, lined up on the electrostatic potential at the slab's middle atoms, less the slab's r²SCAN+rVV10 Fermi level. The range is the span of those atoms' line-ups. That span is between single sites of a thin, relaxed slab, and isn't the mean's error. In 173 test designs the innermost atoms alone moved the mean by at most about 0.25 eV.", "bulk_HSE06_and_r2SCAN_edges_seconds_on_16_CPUs": 100, "crystals": ["Ta₂O₅ is indexed in C2/c, with a = 12.782 Å, b = 4.846 Å, c = 5.512 Å, β = 104.2°, as DFT relaxed it. It started from the Crystallography Open Database's entry 1528678, of Nb2O5, which PET-MAD relaxed first."], "structure_relaxed_by_PET_MAD": {"cell_angstrom": [[5.512, 0.0, 0.0], [-1.569, 6.652, 0.0], [0.0, 0.0, 26.834]], "elements": ["O", "Ta", "O", "O", "O", "Ta", "O", "O", "Ta", "O", "O", "O", "Ta", "O", "O", "Ta", "O", "O", "O", "Ta", "O", "O", "Ta", "O", "O", "O", "Ta", "O", "Cu", "Cu", "Cu", "Cu", "Cu", "Cu", "Cu", "Cu", "Cu", "Cu", "Cu", "Cu", "Cu", "Cu", "Cu", "Cu", "Cu", "Cu", "Cu", "Cu", "Cu", "Cu", "Cu", "Cu"], "positions_angstrom": [[-0.274, 4.627, 5.5], [0.214, 2.833, 6.097], [0.276, 0.993, 5.628], [2.724, 0.576, 6.55], [1.899, 3.075, 6.663], [-0.492, 6.116, 6.748], [4.558, 2.713, 7.479], [3.505, 5.5, 7.644], [2.895, 1.831, 7.968], [0.696, 5.204, 8.106], [1.092, 0.964, 8.439], [3.882, 0.627, 9.082], [2.202, 5.169, 9.203], [2.566, 3.295, 9.241], [-0.158, 2.987, 10.254], [0.135, 1.158, 10.19], [3.996, 5.618, 10.278], [1.277, 5.324, 10.963], [1.707, 1.125, 11.218], [-0.562, 4.482, 11.479], [4.445, 0.804, 11.731], [3.389, 3.607, 12.186], [2.841, 0.197, 12.477], [0.546, 3.281, 12.852], [-0.371, 5.764, 12.864], [2.096, 5.456, 13.771], [2.165, 3.516, 13.566], [2.642, 1.563, 13.85], [1.036, 8.498, 15.829], [4.49, 9.702, 15.959], [2.363, 10.668, 15.95], [0.33, 11.895, 15.78], [3.636, 12.858, 15.867], [3.216, 7.496, 15.944], [1.454, 6.85, 17.662], [4.888, 7.961, 17.69], [2.76, 9.062, 17.739], [0.671, 10.192, 17.699], [4.101, 11.332, 17.715], [1.976, 12.406, 17.692], [1.064, 8.526, 19.554], [4.477, 9.635, 19.554], [2.379, 10.743, 19.554], [0.28, 11.852, 19.554], [3.693, 12.961, 19.554], [3.163, 7.417, 19.554], [1.456, 6.863, 21.334], [4.87, 7.972, 21.334], [2.771, 9.08, 21.334], [0.672, 10.189, 21.334], [4.085, 11.298, 21.334], [1.986, 12.406, 21.334]]}, "structure_relaxed_by_DFT": {"cell_angstrom": [[5.512, 0.0, 0.0], [-1.569, 6.652, 0.0], [0.0, 0.0, 26.834]], "elements": ["O", "Ta", "O", "O", "O", "Ta", "O", "O", "Ta", "O", "O", "O", "Ta", "O", "O", "Ta", "O", "O", "O", "Ta", "O", "O", "Ta", "O", "O", "O", "Ta", "O", "Cu", "Cu", "Cu", "Cu", "Cu", "Cu", "Cu", "Cu", "Cu", "Cu", "Cu", "Cu", "Cu", "Cu", "Cu", "Cu", "Cu", "Cu", "Cu", "Cu", "Cu", "Cu", "Cu", "Cu"], "positions_angstrom": [[-0.274, 4.627, 5.5], [0.214, 2.833, 6.097], [0.276, 0.993, 5.628], [2.724, 0.576, 6.55], [1.899, 3.075, 6.663], [-0.492, 6.116, 6.748], [4.558, 2.713, 7.479], [3.505, 5.5, 7.644], [2.895, 1.831, 7.968], [0.696, 5.204, 8.106], [1.092, 0.964, 8.439], [3.882, 0.627, 9.082], [2.202, 5.169, 9.203], [2.566, 3.295, 9.241], [-0.149, 2.991, 10.229], [0.13, 1.156, 10.199], [3.998, 5.616, 10.263], [1.282, 5.326, 10.944], [1.701, 1.12, 11.207], [-0.558, 4.475, 11.473], [4.437, 0.813, 11.714], [3.401, 3.616, 12.166], [2.843, 0.196, 12.494], [0.53, 3.296, 12.842], [-0.375, 5.778, 12.846], [2.092, 5.468, 13.748], [2.16, 3.524, 13.548], [2.642, 1.579, 13.822], [1.016, 8.49, 15.814], [4.467, 9.693, 15.922], [2.341, 10.672, 15.92], [0.306, 11.898, 15.773], [3.619, 12.861, 15.864], [3.201, 7.493, 15.918], [1.44, 6.85, 17.627], [4.874, 7.958, 17.658], [2.754, 9.064, 17.698], [0.654, 10.188, 17.651], [4.078, 11.318, 17.681], [1.959, 12.403, 17.662], [1.054, 8.522, 19.499], [4.467, 9.631, 19.499], [2.368, 10.739, 19.499], [0.27, 11.848, 19.499], [3.683, 12.957, 19.499], [3.153, 7.413, 19.499], [1.446, 6.859, 21.28], [4.859, 7.968, 21.28], [2.76, 9.076, 21.28], [0.662, 10.185, 21.28], [4.075, 11.294, 21.28], [1.976, 12.402, 21.28]]}, "run_times": ["search of a film's placings with PET-MAD (52 atoms): 38 s on 16 vCPUs (AMD EPYC).", "r²SCAN+rVV10 relaxation of a slab, 5 runs (24 to 52 atoms): 27 to 114 s each on 16 vCPUs (AMD EPYC).", "r²SCAN+rVV10 levels of a slab (52 atoms): 34 s on 16 vCPUs (AMD EPYC)."]}